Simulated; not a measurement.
{"formula": "In7IrVO8", "space_group": "F-43m", "property": "Bader charges", "method": {"name": "r²SCAN, with Bader's analysis of the density", "program": "our DFT code", "known_error": "In our tests on over 100 crystals, our DFT code's and VASP's mean charges of an element differed by 0.01 e in the median, and by about 0.3 e at most, in perchlorates, where our DFT code's match a calculation with all the electrons."}, "notes": ["Sites are numbered by element in the order of the structure's list, and are given only where an element's atoms differ by 0.05 e or more.", "A Bader charge is not an oxidation state: in a salt it's usually smaller, and in an alloy it also counts how the atoms share the space.", "Our own script averages the atoms' charges, and gives any maximum of the density on a bond between two like atoms of a non-metal or metalloid to those atoms.", "The values leave out spin–orbit coupling.", "The remaining notes are on the crystal's structure and ground state.", "r²SCAN can choose the wrong magnetic order, or give one to a crystal that really has none."], "caution": "The crystal's structure or ground state is in some doubt; see the notes after the results.", "values": {"mean_charges_e": {"In": 1.35, "Ir": -1.39, "V": 2.09, "O": -1.27}, "charges_of_unlike_sites_e": {"In1": 1.82, "In2": 1.27, "O1": -1.24, "O2": -1.29}, "mean_basin_volumes_Å3": {"In": 16.9, "Ir": 25.8, "V": 8.3, "O": 14.0}}, "structure": {"cell": {"a": 10.186}, "sites": [["In", "4a", 0, 0, 0], ["In", "24g", 0.5009, 0.25, 0.25], ["Ir", "4c", 0.25, 0.25, 0.25], ["V", "4b", 0.5, 0.5, 0.5], ["O", "16e", 0.6023, 0.6023, 0.6023], ["O", "16e", 0.8801, 0.8801, 0.8801]], "relaxed_in": "r²SCAN", "starting_structure": "a calculated one from the Open Quantum Materials Database"}, "ground_state": {"method": "r²SCAN", "program": "our DFT code", "energy_above_hull_meV_per_atom": 0, "magnetic_order": "antiferromagnetic", "kind_of_order_is_decided_in_this_method": false}, "notes_on_the_results": {"notes": ["The remaining notes are on the crystal's structure and ground state.", "The magnetic order is undecided, since the orders that were compared may have ended in different structures or states.", "A distortion to a lower symmetry shifts atoms by up to 0.04 Å, which is averaged out in the structure that is given.", "The ground state's band edges weren't searched for again with spin–orbit coupling, so its gap with that may be too wide.", "Without a U, the gap in r²SCAN of a compound with moments on an open d shell can be several times too narrow."]}, "run_times": {"this_property": ["Our DFT code, r²SCAN single point with Bader charges (34 atoms, 72 k-points, spin-polarised): 2.1 min on 16 vCPUs (AMD EPYC)."]}}